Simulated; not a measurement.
{"series": "Capture at the (-1/-2) level of defects on a site of Al in rhombohedral LaAlO₃", "what_changes": "the atom that is put in", "about": "These values are gathered from the members' own records, and the series may have further members that aren't given here. A pair of members is compared in the methods that have both. The methods disagree on it if two put it in opposite orders, each by more than any stated margin, and it's otherwise too close to tell if one is within that margin. Signs are counted likewise. A percentage is null where the mean size is within the margin. Agreement between methods doesn't show that they're right.", "quantities": [{"quantity": "the level above the valence band, in eV", "methods_and_checks": ["DFT, in supercells of 120 to 224 sites, with the screened hybrid HSE06, r²SCAN with 1/ε∞ of exact exchange (DD-r²SCAN), the middle-range hybrid HISS and plain r²SCAN. Each has its own band edges and its own curves, along the line between the two charges' minima. A small v is a vacancy. HSE06's levels passed their lab check, missing 55 measured ones, mostly in Si, Ge and GaN, by 0.13 eV on average (10% of the gap), while HISS's and r²SCAN's failed it. HSE06's differences within a host missed by 0.14 eV, nearly their own mean size, its only three in oxides were about 0.4 eV too shallow, and no gate oxide or silicon nitride was checked."], "members": [{"member": "v_Al", "note": "-1 is never the stable charge. -2 is never the stable charge. Its own record has further notes.", "HSE06": 1.26, "DD-r²SCAN": 1.49, "HISS": 1.79, "r²SCAN": 0.1}, {"member": "Co_Al", "note": "Its own record has further notes.", "HSE06": 5.18, "DD-r²SCAN": 5.83, "HISS": 5.9, "r²SCAN": 3.96}, {"member": "Cu_Al", "HSE06": 4.27, "DD-r²SCAN": 5.01, "HISS": 4.91, "r²SCAN": 3.45}], "agreement": {"margin": 0.03, "all methods": {"on_each_member's_sign": {"agree": 3, "disagree": 0}, "on_each_pair's_order": {"agree": 3, "disagree": 0}}, "DD-r²SCAN against HSE06": {"on_each_member's_sign": {"agree": 3, "disagree": 0}, "on_each_pair's_order": {"agree": 3, "disagree": 0}, "mean_difference": 0.54, "mean_absolute_difference_as_percent_of_the_mean_size": 15.1, "mean_absolute_difference_in_changes_between_members_as_percent_of_their_mean_size": 13.0}, "HISS against HSE06": {"on_each_member's_sign": {"agree": 3, "disagree": 0}, "on_each_pair's_order": {"agree": 3, "disagree": 0}, "mean_difference": 0.63, "mean_absolute_difference_as_percent_of_the_mean_size": 17.6, "mean_absolute_difference_in_changes_between_members_as_percent_of_their_mean_size": 4.8}, "r²SCAN against HSE06": {"on_each_member's_sign": {"agree": 3, "disagree": 0}, "on_each_pair's_order": {"agree": 3, "disagree": 0}, "mean_difference": -1.07, "mean_absolute_difference_as_percent_of_the_mean_size": 29.9, "mean_absolute_difference_in_changes_between_members_as_percent_of_their_mean_size": 10.2}}}, {"quantity": "the mean of the two charges' relaxation energies, in eV", "methods_and_checks": ["DFT, in supercells of 120 to 224 sites, with the screened hybrid HSE06, r²SCAN with 1/ε∞ of exact exchange (DD-r²SCAN), the middle-range hybrid HISS and plain r²SCAN. Each has its own band edges and its own curves, along the line between the two charges' minima. A small v is a vacancy. These missed their lab check: 20 in HSE06, mostly in GaN, were too large by 0.17 eV on average (53% of their mean), as an offset and not a factor, though changes within a host were good to 28%."], "members": [{"member": "v_Al", "note": "-1 is never the stable charge. -2 is never the stable charge. Its own record has further notes. HSE06's, DD-r²SCAN's, HISS's and r²SCAN's rest on an extended curve.", "HSE06": 3.49, "DD-r²SCAN": 3.65, "HISS": 4.17}, {"member": "Co_Al", "note": "Its own record has further notes.", "HSE06": 0.95, "DD-r²SCAN": 0.98, "HISS": 1.03, "r²SCAN": 0.78}, {"member": "Cu_Al", "HSE06": 1.19, "DD-r²SCAN": 1.21, "HISS": 1.26, "r²SCAN": 1.0}]}, {"quantity": "the classical barrier to capturing an electron, in eV, where the level is in the gap and the curves give one under 2.5", "methods_and_checks": ["DFT, in supercells of 120 to 224 sites, with the screened hybrid HSE06, r²SCAN with 1/ε∞ of exact exchange (DD-r²SCAN), the middle-range hybrid HISS and plain r²SCAN. Each has its own band edges and its own curves, along the line between the two charges' minima. A small v is a vacancy. These missed their lab check: half of 16 in HSE06 were 0.12 to 2.3 eV where the measured activation energy is under 0.09, so a high one doesn't show that the real capture is slow."], "members": [{"member": "v_Al", "note": "-1 is never the stable charge. -2 is never the stable charge. Its own record has further notes. HSE06's, DD-r²SCAN's, HISS's and r²SCAN's rest on an extended curve.", "HSE06": 0.05, "DD-r²SCAN": 0.02, "r²SCAN": 0.02}, {"member": "Co_Al", "note": "Its own record has further notes.", "DD-r²SCAN": 0.08, "r²SCAN": 0.04}, {"member": "Cu_Al", "HSE06": 0.0, "DD-r²SCAN": 0.0, "HISS": 0.0, "r²SCAN": 0.0}]}, {"quantity": "the classical barrier to capturing a hole, in eV, where the level is in the gap and the curves give one under 2.5", "methods_and_checks": ["DFT, in supercells of 120 to 224 sites, with the screened hybrid HSE06, r²SCAN with 1/ε∞ of exact exchange (DD-r²SCAN), the middle-range hybrid HISS and plain r²SCAN. Each has its own band edges and its own curves, along the line between the two charges' minima. A small v is a vacancy. These missed their lab check: half of 16 in HSE06 were 0.12 to 2.3 eV where the measured activation energy is under 0.09, so a high one doesn't show that the real capture is slow."], "members": [{"member": "v_Al", "note": "-1 is never the stable charge. -2 is never the stable charge. Its own record has further notes. HSE06's and DD-r²SCAN's rest on an extended curve."}, {"member": "Co_Al", "note": "Its own record has further notes. HSE06's is over 2.5."}, {"member": "Cu_Al", "note": "HSE06's and r²SCAN's rest on an extended curve."}]}]}